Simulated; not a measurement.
{"formula": "Zr3Ti2Ga3", "space_group": "P6_3/mcm", "property": "dilute substitutional solute", "of": {"solute": "S"}, "method": {"name": "r²SCAN supercell, relaxed in a fixed cell and corrected for its strain", "program": "dft", "known_error": "In pure non-magnetic metals, plain r²SCAN missed 22 measured heats of solution by 0.13 eV on average and up to 0.5, 32 changes of volume by 0.6 Å³ and up to 3.8, with transition metals' the worst, and 18 bindings with a vacancy by 0.07 eV and up to 0.2, and all three heats at saturation were 0.3 to 0.7 eV too high; no compound was checked; no magnet was checked in this functional."}, "notes": ["One atom of S took the place of one of Ga or Zr or Ti in a ferromagnetic supercell of 48 atoms that repeats every 9.6 Å, and the atoms were relaxed in the fixed cell. Each of three unlike sites was calculated.", "The remaining notes are on the crystal's structure and ground state.", "r²SCAN can give a metal moments that are too large, or that the real one lacks, and can choose the wrong order."], "caution": "Some of these results are doubtful; see the notes after them.", "structure": {"cell": {"a": 7.928, "c": 5.491}, "sites": [["Zr", "6g", 0.2443, 0, 0.25], ["Ti", "4d", "1/3", "2/3", 0], ["Ga", "6g", 0.5999, 0, 0.25]], "relaxed_in": "r²SCAN", "starting_structure": "a measured one from the Crystallography Open Database"}, "values": {"replaces": "Ga", "heat_of_solution_from_its_element_eV": -3.53, "chemical_potential_of_the_replaced_atom_for_that_heat_from_its_element_eV": -1.44, "heat_of_solution_at_saturation_eV": 0.11, "change_of_volume_Å3_per_solute_atom": -7.9}, "ground_state": {"method": "r²SCAN", "program": "dft", "energy_above_hull_meV_per_atom": 0, "magnetic_order": "ferromagnetic", "kind_of_order_is_decided_in_this_method": false}, "notes_on_the_results": {"notes": ["Its heat of solution on Ga is −3.53 eV, counted from orthorhombic S₈ (space group Fddd), so dissolving it gives off heat. That is for the growth of the host that favours the solute most, with a chemical potential, counted from the element at 0 K, of −1.44 eV for Ga, in equilibrium with solid ZrTiGa from Alexandria and solid Zr₂Ga from the Materials Project. The heat would be −0.77 eV on Zr and 0.71 eV on Ti, in the growth that favours each. So those differences needn't be site preferences. The S prefers the site of Ga to that of Zr by 3.09 eV where the host is grown poorest in Ga, and the site of Ga to that of Zr by 2.37 eV where it is poorest in Zr or Ti. At saturation the heat on Ga is 0.11 eV, with chemical potentials, counted from the elements at 0 K, of −3.45 eV for S and −1.24 eV for Ga, in equilibrium with solid ZrTiGa from Alexandria and solid ZrS (structure by analogy). That heat depends on how stable solid ZrTiGa and solid ZrS really are, for which only a predicted structure was used. The higher the heat at saturation, the less dissolves.", "With the S on Ga, relaxing moves the nearest atoms: 5 Zr by up to 0.14 Å inwards; 4 Ti by 0.05 Å inwards; 2 Ga by 0.08 Å outwards. The S ends 0.12 Å off the site, and as nearest neighbours has 5 Zr at 2.67 to 2.91 Å, 4 Ti at 2.77 Å and 2 Ga at 3.31 Å. By the cell's stress and the host's bulk modulus, each atom of S would shrink the crystal by 7.9 Å³, or 42% of a mean atom's volume. For the fixed cell's strain, 0.02 eV has been taken off its energy there. The S has next to no moment. It changes the crystal's net moment by −2.11 μB.", "On Zr the S would change the volume by +5.0 Å³, ends 2.11 Å off the site, and has 5 Zr at 2.48 to 2.66 Å. On Ti it would change the volume by +0.2 Å³, ends 0.68 Å off the site, and has 4 Ga at 2.59 to 2.93 Å, 2 Ti at 2.60 to 2.66 Å and 2 Zr at 2.75 Å.", "No site between the atoms was calculated. Each cell was relaxed again after the S had been pushed 0.3 Å off its place, so that no symmetry could hold it. That lowered the cell's energy by 0.22 eV for the lone S on Ti, and the results above are for that form. A lower form may still have been missed. Zero-point motion and the entropy of vibrations are left out.", "The remaining notes are on the crystal's structure and ground state.", "The magnetic order is undecided, since the lowest states are too close to rank with confidence."]}, "run_times": {"this_property": ["Choice of a supercell: 2 s on 16 vCPUs (AMD EPYC).", "r²SCAN single point, 7 runs (spin-polarised): from 27 s (16 atoms, 588 k-points) to 12 min (48 atoms, 196 k-points) on 16 vCPUs (AMD EPYC), summing to 27 min.", "r²SCAN relaxation in a fixed cell, 10 runs (48 atoms, 3×3×3 k-mesh, spin-polarised): from 84 s (5 steps) to 4.8 min (15 steps) on 16 vCPUs (AMD EPYC), summing to 26 min.", "Together these used 14 vCPU-hours.", "Its runs, timed or not, include those on the perfect crystal, but not any shared ones behind its elements' energies and its competing phases."]}}